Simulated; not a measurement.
{"formula": "NbW3", "space_group": "P4/mmm", "property": "electric field gradients and quadrupole couplings", "method": {"name": "r²SCAN", "program": "dft", "known_error": "In our tests on 74 crystals, 83 quadrupole couplings of various elements lay typically 10% from the measured ones, and within 25% four times in five, though small ones can be far off."}, "notes": ["The gradients are for atoms at rest. Vzz is the tensor's principal value of largest size. A coupling is the size of eQVzz/h, for the isotope's tabulated quadrupole moment Q (Stone, IAEA, INDC(NDS)-0833, 2021). A site's number counts its element's sites in the structure's order.", "Spin–orbit coupling is left out, which can move the gradients at and beside W. In our tests it moved some heavy elements' by next to nothing, and Bi's in Bi₂Se₃ by over half.", "We haven't compared a gradient at W1 and W2 with measurement, so the known error doesn't cover it."], "caution": "Some of these results are doubtful; see the notes after them.", "values": {"sites": {"Nb": {"Vzz_1e21_V_per_m2": -0.87, "asymmetry": 0.0, "Vzz_axis": "along c", "isotope": "93Nb", "quadrupole_coupling_size_MHz": 6.7, "highest_NQR_line_MHz": 1.12}, "W1": {"Vzz_1e21_V_per_m2": 3.91, "asymmetry": 0.0}, "W2": {"Vzz_1e21_V_per_m2": 8.46, "asymmetry": 0.86}}}, "structure": {"cell": {"a": 4.52, "c": 3.195}, "sites": [["Nb", "1a", 0, 0, 0], ["W", "1c", 0.5, 0.5, 0], ["W", "2e", 0, 0.5, 0.5]], "relaxed_in": "r²SCAN", "starting_structure": "a calculated one from the Alexandria database"}, "ground_state": {"method": "r²SCAN", "program": "dft", "energy_above_hull_meV_per_atom": 10, "magnetic_order": "none"}, "notes_on_the_results": {"notes": ["At Nb, a coarser mesh of k-points changes the gradient by 11%.", "By Löwdin's projections, Nb's d orbitals hold 4.38 electrons, and dxy + dx²−y² − (dxz + dyz)/2 − dz² is −0.02, with z along the axis of Vzz. These counts move charge from anions to cations, so they compare only between sites with like neighbours, and to about 0.03 electron. A positive imbalance makes Vzz more positive, but uneven p orbitals, which aren't counted, often outweigh it.", "At W1 and W2, a coarser mesh of k-points may change the gradient by up to a quarter, or by 0.04 × 10²¹ V/m² where it is small.", "Where the asymmetry is near 1, Vzz's sign and axis say little.", "The remaining notes are on the crystal's structure and ground state.", "The crystal lies 10 meV per atom above another structure of this formula, one built by analogy with a form of TaW₃, in space group Fm-3m."]}, "run_times": {"this_property": ["r²SCAN single point with electric field gradients (4 atoms, 15,876 k-points): 27 s on 16 vCPUs (Intel Xeon).", "r²SCAN single point with electric field gradients (4 atoms, 5,746 k-points): 30 s on 4 vCPUs (Intel Xeon).", "r²SCAN single point (4 atoms, 3,146 k-points): 43 s on 4 vCPUs (Intel Xeon).", "Together these used 12 vCPU-minutes."]}}